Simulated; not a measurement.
{"series": "Guests put into the same voids of amorphous W₂C, in which only the guest changes", "guest": "Mg", "host": "amorphous W₂C", "what": "One extra Mg atom, put in turn into each cell's roomiest void and the roomiest that lies 4.5 Å or more from that, and the lowest way that was found out of the place in which it comes to rest. That can be the site of a host atom, which it has pushed away. These are single hops, often uphill or with neighbours moving too, and not a path across the film.", "method": "Plane-wave PAW DFT in our DFT code, in neutral cells at the host's own lattice, with a Gaussian smearing of 0.1 eV and no vibrational terms. r²SCAN relaxed the atoms to about 0.025 eV/Å, and ran climbing-image elastic bands to 0.06, at the one k-point (¼, ¼, ¼) and without the program's default test that a top has only one unstable direction. Its energies are single points with a search for lower electronic states, on a shifted 2×2×2 mesh, with a smooth cutoff centred on 510 eV, and are extrapolated to no smearing. PBEsol and RPBE have the same structures, scaled to the host's volume in that functional, with no relaxation or search of their own, so a very low barrier can come out negative. They start from r²SCAN's state, or for a foreign guest from V to Ni afresh, with a moment on it.", "search": "The learned potential PET-MAD-S 1.6 let the guest fall, up to six times, to any lower state that it found within 2 Å or behind a barrier under 0.3 eV. It then pulled it in up to 16 directions until it rested in a well 2 Å or more away, and relaxed up to six of those paths. r²SCAN ran up to four of the lowest. From r²SCAN's start, another learned potential then made bands to up to 32 points around the guest, and r²SCAN ran up to three of the lowest. Where r²SCAN met a lower start, both searches proposed again from there, for up to six rounds in all. r²SCAN's lowest band from the last start that moves the guest 1.8 Å or more is given, with any that ends in a well preferred. In 1 of the voids a like guest's result pointed to a much lower path or site, so its path, or its whole structure with this guest in its place, was tried too, with more rounds from any lower start. ", "definitions": "The solution energy is the cell's with the guest, less the host's and that of an atom of the guest's element. Where the host relaxed to a lower state once the guest was taken out, that state is the reference (host_settled_by_eV). The barrier is the path's top over its start, and the top over the element is the sum of those two. Any settling of the glass along the path counts in its top and end. Where the guest's resting place includes the chief moves of a still lower state, which the same cell reached once a guest was taken out in another run, that one is the reference (host_settled_in_another_run_by_eV). An element's reference is its crystal, relaxed in each functional: hexagonal close-packed Mg. A rate is (kT/h) exp(−barrier/kT), with that prefactor assumed, for a guest that is already at the start. It ignores the hop back, and so is no rate of diffusion. Neighbours lie within 0.45 Å of the sum of the two covalent radii. Charges and volumes are Bader's, and are null where the program warned of unstable basins at or beside the guest, and for Be, whose charges proved erratic. Moments are Hirshfeld's, and in a host that is otherwise no magnet a small one on the cell alone may be an artefact. atoms_near lists those within 3.6 Å of the guest, by their x, y and z from it in Å. band is at the one k-point, and gives each image's distance of the guest from its start in Å, and its energy in eV. Of the other bands, an unfinished one was usually stopped as too high, so its top is no saddle, and one to no well ends under 0.05 eV below its top. band's_warnings are the program's own codes. estimated_change_at_a_relaxed_volume_eV comes from the pressures and the bulk modulus, and isn't included in any value.", "lab_check": "This missed its check. It rests on three loose measurements of Cu's activation energy, with a mark of 25% on average. The last probably includes the energy of solution, and our mean top over the element is 58% under it. We found no value that we could use for amorphous Ta–N, Ta–Si–N, Ti–Si–N, W–N or a carbide. In 32 scored cases in metallic glasses the same barrier was on average 53% off, and too low in all. So these single hops' barriers and rates shouldn't be taken for those of long-range diffusion. No solution energy was checked.", "known_errors": "Sites differ, so in nitrides and carbides a case's mean solution energy has a standard error of about 0.24 eV (34% of its typical size), and its mean barrier one of 0.23 eV (18%). In other hosts those are 0.16 eV (26%) and 0.18 eV (16%). A missed path leaves a barrier too high, and a missed site leaves a solution energy too high and usually its barrier too low. A settling of the glass that no run exposed counts as binding, and leaves a solution energy too low. The later rounds of the search lowered the first round's top by over 0.1 eV in 161 of 791 voids. In 5% of hops the motion across the top is chiefly the host's, so the barrier of the guest's own step may differ. In 15 cases, a search twice as hard from another seed moved 90 solution energies by a mean of 0.24 eV (31% of their mean size): 22 down and 14 up by over 0.1 eV, and at worst by 2.0. It moved 88 barriers by a mean of 0.29 eV (22% of their mean size): 22 down and 24 up by over 0.1 eV, and at worst by 2.5. It moved those 15 cases' mean barriers by a mean of 0.16 eV (12% of their mean size). Going from the one k-point to the mesh moved 1309 barriers of voids and vacancies by a mean of 0.05 eV (5% of their mean size), and a 3×3×3 mesh then moved 16 voids' barriers by a mean of 0.02 eV (1% of their mean size). VASP's r²SCAN, on the same structures, differed from 23 barriers by a mean of 0.005 eV (0.5% of their mean size). The test of a top's order left 13 voids' barriers unchanged, 12 of them in metallic glasses. Three more, in trial cells of nitrides, gave no comparison, as the repeat found a lower start. No larger cell was tried.", "the_host": {"cells": "3 periodic cells with no surface, chosen from four or five for a low energy and no strong Bragg peak, though so small a cell can be partly ordered or demixed. Learned potentials quenched them from the melt (NEP89, under 1 GPa, at about 200 and 800 K/ps). The learned PET-MAD-S 1.6 annealed each briefly and kept whichever of 510 or more local disturbances, swaps of unlike atoms among them, lowered it, and r²SCAN relaxed it to about zero stress. Such a glass can still settle further, and a deposited film can be more porous, less pure or crystalline.", "atoms_in_a_cell": {"C": 36, "W": 72}, "in_r²SCAN_without_spin": {"density_g_cm3": 16.52, "one_cell's_rough_bulk_modulus_GPa": 310, "states_at_the_Fermi_level_per_eV_and_atom": 0.44, "mean_Bader_charges_e": {"C": -1.6, "W": 0.8}}}, "over_the_voids": {"solution_energy_eV": {"count": 6, "mean": {"r²SCAN": 0.93, "PBEsol": 0.98, "RPBE": 1.03}, "r²SCAN's_range": [-0.23, 1.84], "r²SCAN's_standard_error": 0.3, "methods'_agreement_beyond_0.05_eV": {"on_each_member's_sign": {"agree": 6, "disagree": 0}, "on_each_pair's_order": {"agree": 14, "disagree": 0, "too_close_to_tell": 1}}}, "barrier_eV": {"count": 6, "mean": {"r²SCAN": 2.94, "PBEsol": 3.08, "RPBE": 2.79}, "r²SCAN's_range": [2.23], "r²SCAN's_standard_error": 0.28, "methods'_agreement_beyond_0.05_eV": {"on_each_member's_sign": {"agree": 6, "disagree": 0}, "on_each_pair's_order": {"agree": 12, "disagree": 1, "too_close_to_tell": 2}}}, "top_over_the_element_eV": {"count": 6, "mean": {"r²SCAN": 3.86, "PBEsol": 4.06, "RPBE": 3.82}, "r²SCAN's_range": [2.34, 5.46], "r²SCAN's_standard_error": 0.45, "methods'_agreement_beyond_0.05_eV": {"on_each_member's_sign": {"agree": 6, "disagree": 0}, "on_each_pair's_order": {"agree": 15, "disagree": 0}}}}, "voids": [{"cell": 1, "solution_energy_eV": {"r²SCAN": 1.59, "PBEsol": 1.47, "RPBE": 1.67}, "barrier_eV": {"r²SCAN": 2.23, "PBEsol": 2.5, "RPBE": 2.18}, "top_over_the_element_eV": {"r²SCAN": 3.82, "PBEsol": 3.96, "RPBE": 3.85}, "end_over_start_eV": {"r²SCAN": 1.31, "PBEsol": 1.68, "RPBE": 1.3}, "log10_of_the_hop's_rate_per_s": {"100 °C": {"r²SCAN": -17.3, "PBEsol": -20.8, "RPBE": -16.5, "spread": 4.3}, "400 °C": {"r²SCAN": -3.6, "PBEsol": -5.5, "RPBE": -3.1, "spread": 2.4}}, "in_r²SCAN": {"start's_distance_from_the_void_Å": 0.4, "at_the_start": {"neighbours": {"C": {"count": 3, "shortest_Å": 2.16, "mean_Å": 2.23}, "W": {"count": 10, "shortest_Å": 2.5, "mean_Å": 2.79}}, "charge_e": 1.6, "volume_Å³": 4.3, "moment_μB": 0.0, "atoms_near": "C 1.83 -1.16 -0.01; C 0.81 2.10 0.23; C -2.11 0.10 -0.88; W -0.59 -0.01 -2.43; W 2.31 0.65 0.90; W 0.77 -1.76 1.74; W -1.67 2.01 0.01; W -2.09 -1.79 0.01; W -1.75 -0.36 2.22; W 0.78 -2.64 -1.04; W 1.24 2.06 -1.76; W 0.27 1.97 2.23; C 1.42 0.16 2.69; W 2.46 -0.57 -1.92; C -1.79 1.73 2.13; C -1.15 -2.53 2.04"}, "host_atoms_displaced_over_1_Å_at_the_start": {}, "rise_in_the_cell's_pressure_on_insertion_GPa": 2.15, "estimated_change_at_a_relaxed_volume_eV": {"solution_energy": -0.06, "barrier": -0.15}, "at_the_top": {"neighbours": {"C": {"count": 3, "shortest_Å": 2.32, "mean_Å": 2.35}, "W": {"count": 7, "shortest_Å": 2.6, "mean_Å": 2.77}}, "charge_e": 1.62, "volume_Å³": 4.9, "moment_μB": 0.0, "atoms_near": "C -1.48 0.27 -1.77; C -1.06 1.74 1.11; C 1.80 0.15 1.61; W 1.55 -1.94 0.75; W -1.06 2.18 -0.98; W -1.56 -1.73 -1.30; W -1.41 -1.89 1.32; C 1.43 2.18 -0.73; W 0.93 2.25 1.27; C 2.39 -1.12 -1.01; W 2.80 0.65 -0.12; W 0.09 0.10 -3.17; C -0.95 -0.70 3.04; W 1.40 -2.64 -1.98"}, "moving_most_across_the_top": "the guest", "at_the_end": {"neighbours": {"C": {"count": 3, "shortest_Å": 2.08, "mean_Å": 2.24}, "W": {"count": 9, "shortest_Å": 2.6, "mean_Å": 2.92}}, "charge_e": 1.62, "volume_Å³": 4.9, "moment_μB": 0.0}, "jump_Å": 2.33, "neighbours_left_behind": 8, "other_atoms_that_moved_over_1_Å": ["C 2.4", "W 2.2", "W 1.1"], "band": [[0.0, 0.0], [0.1, 0.4], [0.3, 0.93], [0.5, 1.69], [0.8, 2.0], [1.2, 2.15], [1.7, 1.85], [2.2, 1.53], [2.3, 1.38], [2.4, 1.42], [2.3, 1.24]], "other_bands'_tops_eV": ["2.47 (unfinished)", "2.68 (unfinished)", "3.32 (unfinished)", "3.61 (unfinished)"], "moved_with_spin": false, "rise_in_the_cell's_pressure_from_start_to_top_GPa": 1.81}}, {"cell": 1, "took_the_site_of_a_host_atom": "W", "solution_energy_eV": {"r²SCAN": 1.84, "PBEsol": 1.92, "RPBE": 1.86}, "barrier_eV": {"r²SCAN": 3.62, "PBEsol": 3.56, "RPBE": 3.35}, "top_over_the_element_eV": {"r²SCAN": 5.46, "PBEsol": 5.48, "RPBE": 5.2}, "end_over_start_eV": {"r²SCAN": 2.42, "PBEsol": 2.22, "RPBE": 2.08}, "log10_of_the_hop's_rate_per_s": {"100 °C": {"r²SCAN": -36.0, "PBEsol": -35.2, "RPBE": -32.3, "spread": 3.7}, "400 °C": {"r²SCAN": -13.9, "PBEsol": -13.5, "RPBE": -11.9, "spread": 2.0}}, "host_settled_in_another_run_by_eV": {"r²SCAN": 0.73}, "in_r²SCAN": {"start's_distance_from_the_void_Å": 2.5, "at_the_start": {"neighbours": {"C": {"count": 4, "shortest_Å": 2.11, "mean_Å": 2.28}, "W": {"count": 11, "shortest_Å": 2.67, "mean_Å": 3.08}}, "charge_e": 1.66, "volume_Å³": 4.8, "moment_μB": 0.0}, "host_atoms_displaced_over_1_Å_at_the_start": {"W": 1}, "rise_in_the_cell's_pressure_on_insertion_GPa": 3.55, "estimated_change_at_a_relaxed_volume_eV": {"solution_energy": -0.19, "barrier": -0.16}, "at_the_top": {"neighbours": {"C": {"count": 2, "shortest_Å": 1.99, "mean_Å": 2.23}, "W": {"count": 8, "shortest_Å": 2.54, "mean_Å": 2.8}}, "charge_e": 1.57, "volume_Å³": 4.9, "moment_μB": 0.0, "atoms_near": "C -0.05 -0.95 -1.75; C -0.13 -0.05 2.46; W -0.28 1.87 1.70; W 0.60 -2.11 1.41; W 0.26 1.67 -2.05; W -2.00 -0.89 1.56; W 2.03 1.82 -0.14; W -1.37 -2.49 -0.80; W 1.69 -2.21 -1.08; C -1.87 1.51 -1.97; W -1.93 -0.41 -2.52; C -2.10 2.59 0.70; C 2.64 -2.09 0.82; W -3.29 1.25 -0.39"}, "moving_most_across_the_top": "the guest", "at_the_end": {"neighbours": {"C": {"count": 2, "shortest_Å": 2.15, "mean_Å": 2.31}, "W": {"count": 11, "shortest_Å": 2.74, "mean_Å": 3.02}}, "charge_e": 1.6, "volume_Å³": 5.2, "moment_μB": 0.0}, "jump_Å": 2.47, "neighbours_left_behind": 8, "other_atoms_that_moved_over_1_Å": ["W 2.4", "C 1.9", "W 1.5"], "band": [[0.0, 0.0], [0.3, 0.48], [0.6, 0.69], [0.8, 1.17], [0.6, 1.64], [0.5, 2.63], [1.2, 3.19], [1.9, 3.52], [2.4, 3.25], [2.5, 2.51], [2.5, 2.31]], "other_bands'_tops_eV": ["4.27", "5.32 (unfinished)", "5.46 (unfinished)", "5.91 (unfinished)"], "moved_with_spin": false, "rise_in_the_cell's_pressure_from_start_to_top_GPa": 1.33}}, {"cell": 2, "took_the_site_of_a_host_atom": "W", "solution_energy_eV": {"r²SCAN": -0.23, "PBEsol": -0.1, "RPBE": -0.06}, "barrier_eV": {"r²SCAN": 2.57, "PBEsol": 2.53, "RPBE": 2.4}, "top_over_the_element_eV": {"r²SCAN": 2.34, "PBEsol": 2.42, "RPBE": 2.34}, "end_over_start_eV": {"r²SCAN": 2.13, "PBEsol": 1.92, "RPBE": 2.03}, "log10_of_the_hop's_rate_per_s": {"100 °C": {"r²SCAN": -21.8, "PBEsol": -21.2, "RPBE": -19.6, "spread": 2.2}, "400 °C": {"r²SCAN": -6.1, "PBEsol": -5.8, "RPBE": -4.8, "spread": 1.3}}, "in_r²SCAN": {"start's_distance_from_the_void_Å": 2.9, "at_the_start": {"neighbours": {"C": {"count": 5, "shortest_Å": 2.21, "mean_Å": 2.35}, "W": {"count": 10, "shortest_Å": 2.74, "mean_Å": 3.05}}, "charge_e": 1.67, "volume_Å³": 4.8, "moment_μB": 0.0, "atoms_near": "C 1.11 1.82 -0.59; C -2.18 0.73 -0.10; C 1.87 -1.21 -0.92; C 0.07 0.07 2.41; C -0.37 -0.48 -2.35; W -1.67 1.02 1.92; W -1.04 -2.32 -1.09; W 1.84 0.57 -2.01; W -0.60 -2.04 2.05; W 2.97 -0.22 0.52; W 1.27 -2.77 0.22; W -2.95 -1.12 0.56; W -1.70 2.67 -0.66; W -2.65 -0.17 -2.04; W 0.58 3.30 0.73"}, "host_atoms_displaced_over_1_Å_at_the_start": {"C": 1, "W": 1}, "rise_in_the_cell's_pressure_on_insertion_GPa": 3.06, "estimated_change_at_a_relaxed_volume_eV": {"solution_energy": -0.12, "barrier": -0.07}, "at_the_top": {"neighbours": {"C": {"count": 3, "shortest_Å": 2.11, "mean_Å": 2.26}, "W": {"count": 9, "shortest_Å": 2.53, "mean_Å": 2.83}}, "charge_e": 1.6, "volume_Å³": 4.6, "moment_μB": 0.0, "atoms_near": "C -0.38 0.91 -1.86; C -1.08 -1.03 1.56; C 2.07 -0.54 1.29; W 1.93 -1.53 -0.58; W -0.80 2.46 -0.48; W -0.70 0.95 2.35; W -2.77 -0.21 0.72; W 0.74 -1.88 2.04; W -1.49 -1.88 -1.58; W 1.76 1.68 -1.57; W 1.44 2.51 1.09; W 0.55 -0.51 -3.00; C 0.59 -2.39 -2.04"}, "moving_most_across_the_top": "the guest", "at_the_end": {"neighbours": {"C": {"count": 3, "shortest_Å": 2.17, "mean_Å": 2.23}, "W": {"count": 10, "shortest_Å": 2.59, "mean_Å": 2.9}}, "charge_e": 1.6, "volume_Å³": 4.6, "moment_μB": 0.0}, "jump_Å": 2.62, "neighbours_left_behind": 9, "other_atoms_that_moved_over_1_Å": ["W 2.4"], "band": [[0.0, 0.0], [0.4, 0.54], [1.1, 2.36], [2.0, 2.62], [2.5, 2.25], [2.6, 2.1], [2.6, 2.35]], "band's_warnings": ["neb_end_point"], "other_bands'_tops_eV": ["3.85", "4.49 (unfinished)", "4.69 (unfinished)", "4.95 (unfinished)"], "moved_with_spin": false, "rise_in_the_cell's_pressure_from_start_to_top_GPa": 0.79}}, {"cell": 2, "took_the_site_of_a_host_atom": "W", "barrier_eV": {"PBEsol": 4.29, "RPBE": 3.79}, "end_over_start_eV": {"PBEsol": 3.34, "RPBE": 2.68}, "log10_of_the_hop's_rate_per_s": {"100 °C": {"r²SCAN": -40.7, "PBEsol": -45.1, "RPBE": -38.3, "spread": 6.8}, "400 °C": {"r²SCAN": -16.5, "PBEsol": -19.0, "RPBE": -15.2, "spread": 3.8}}, "in_r²SCAN": {"start's_distance_from_the_void_Å": 1.7, "at_the_start": {"neighbours": {"C": {"count": 3, "shortest_Å": 2.15, "mean_Å": 2.25}, "W": {"count": 11, "shortest_Å": 2.68, "mean_Å": 3.1}}, "charge_e": 1.64, "volume_Å³": 5.2, "moment_μB": 0.0, "atoms_near": "C 1.90 -0.97 -0.28; C -2.00 0.69 0.50; C 1.11 2.15 0.06; W 2.18 0.96 -1.23; W -2.16 -1.44 1.08; W 0.97 -2.57 0.71; W -1.35 2.53 -0.39; W -2.63 0.13 -1.44; W -1.40 1.36 2.38; W 1.52 -1.77 -2.22; W 1.90 1.69 2.17; W -0.18 1.44 -3.02; C 0.43 0.58 3.28; W -0.41 -1.45 3.09; W 3.24 -0.22 1.11; C -1.09 -3.22 0.67"}, "host_atoms_displaced_over_1_Å_at_the_start": {"C": 3, "W": 1}, "rise_in_the_cell's_pressure_on_insertion_GPa": 3.62, "estimated_change_at_a_relaxed_volume_eV": {"solution_energy": -0.18, "barrier": -0.4}, "at_the_top": {"neighbours": {"C": {"count": 3, "shortest_Å": 2.04, "mean_Å": 2.15}, "W": {"count": 8, "shortest_Å": 2.74, "mean_Å": 2.96}}, "charge_e": 1.64, "volume_Å³": 5.1, "moment_μB": 0.0, "atoms_near": "C -1.55 -0.99 0.88; C 1.87 0.71 0.49; C -0.51 1.60 -1.67; W 0.35 -0.07 -2.72; W -2.14 -1.49 -1.04; W 2.65 -0.64 -0.83; W -0.88 -0.24 2.72; W 1.47 2.19 -1.19; W -1.41 2.27 1.14; W 1.22 2.29 1.73; C 2.32 -2.46 0.16; C -2.76 1.95 -0.37; W -2.39 1.00 -2.32; W 2.41 0.13 2.58; C 2.36 0.57 -2.57; W -3.47 0.31 0.71"}, "moving_most_across_the_top": "W, 5.4 Å from the guest", "at_the_end": {"neighbours": {"C": {"count": 4, "shortest_Å": 2.08, "mean_Å": 2.26}, "W": {"count": 10, "shortest_Å": 2.78, "mean_Å": 3.0}}, "charge_e": 1.66, "volume_Å³": 4.7, "moment_μB": 0.0}, "jump_Å": 2.36, "neighbours_left_behind": 7, "other_atoms_that_moved_over_1_Å": ["W 2.4", "W 1.9", "W 1.1", "C 1.0"], "band": [[0.0, 0.0], [0.1, 0.44], [0.2, 0.61], [0.8, 1.88], [1.4, 3.35], [1.7, 4.11], [2.0, 3.83], [2.4, 3.71], [2.4, 3.61], [2.4, 3.37], [2.4, 2.88]], "other_bands'_tops_eV": ["5.04 (unfinished)", "6.83 (unfinished)"], "moved_with_spin": false, "rise_in_the_cell's_pressure_from_start_to_top_GPa": 2.89}}, {"cell": 3, "solution_energy_eV": {"r²SCAN": 0.68, "PBEsol": 0.64}, "end_over_start_eV": {"r²SCAN": -1.07, "PBEsol": -0.85, "RPBE": -1.0}, "log10_of_the_hop's_rate_per_s": {"100 °C": {"r²SCAN": -21.6, "PBEsol": -26.8, "RPBE": -20.0, "spread": 6.8}, "400 °C": {"r²SCAN": -6.0, "PBEsol": -8.9, "RPBE": -5.1, "spread": 3.8}}, "in_r²SCAN": {"start's_distance_from_the_void_Å": 0.3, "at_the_start": {"neighbours": {"C": {"count": 2, "shortest_Å": 2.04, "mean_Å": 2.05}, "W": {"count": 10, "shortest_Å": 2.64, "mean_Å": 2.9}}, "charge_e": 1.6, "volume_Å³": 4.6, "moment_μB": 0.0}, "host_atoms_displaced_over_1_Å_at_the_start": {}, "rise_in_the_cell's_pressure_on_insertion_GPa": 2.92, "estimated_change_at_a_relaxed_volume_eV": {"solution_energy": -0.12, "barrier": -0.24}, "at_the_top": {"neighbours": {"C": {"count": 4, "shortest_Å": 2.15, "mean_Å": 2.28}, "W": {"count": 8, "shortest_Å": 2.66, "mean_Å": 2.92}}, "charge_e": 1.65, "volume_Å³": 4.9, "moment_μB": 0.0, "atoms_near": "C 1.18 -0.21 -1.79; C -1.37 1.58 0.75; C 1.46 0.20 1.76; C -1.12 -1.90 -1.10; W -1.87 -0.09 1.89; W 0.97 -2.33 -0.90; W 1.36 1.88 -1.51; W 0.35 2.00 1.90; W 0.44 -1.65 2.47; W -0.51 -1.00 -2.83; W 2.70 -1.38 1.01; W -1.23 -2.87 0.70; C -0.76 2.36 -2.11; W -1.09 3.31 -0.32; W 3.05 1.42 1.02"}, "moving_most_across_the_top": "W, 3.0 Å from the guest", "at_the_end": {"neighbours": {"C": {"count": 5, "shortest_Å": 2.13, "mean_Å": 2.28}, "W": {"count": 12, "shortest_Å": 2.73, "mean_Å": 3.09}}, "charge_e": 1.69, "volume_Å³": 4.7, "moment_μB": 0.0}, "jump_Å": 2.53, "neighbours_left_behind": 7, "other_atoms_that_moved_over_1_Å": ["W 3.2", "W 2.7"], "band": [[0.0, 0.0], [0.2, 0.19], [0.5, 1.75], [0.7, 2.49], [1.1, 2.26], [2.1, 2.3], [2.3, 1.99], [2.4, 1.48], [2.5, 0.96], [2.5, -0.58], [2.5, -1.05]], "band's_warnings": ["neb_end_point"], "other_bands'_tops_eV": ["2.49", "2.59", "3.05 (unfinished)"], "moved_with_spin": false, "rise_in_the_cell's_pressure_from_start_to_top_GPa": 2.15}}, {"cell": 3, "took_the_site_of_a_host_atom": "W", "solution_energy_eV": {"r²SCAN": 0.93, "PBEsol": 1.04, "RPBE": 1.0}, "barrier_eV": {"r²SCAN": 2.68, "PBEsol": 2.69, "RPBE": 2.59}, "top_over_the_element_eV": {"r²SCAN": 3.61, "PBEsol": 3.73, "RPBE": 3.59}, "end_over_start_eV": {"r²SCAN": 2.44, "PBEsol": 2.32, "RPBE": 2.35}, "log10_of_the_hop's_rate_per_s": {"100 °C": {"r²SCAN": -23.3, "PBEsol": -23.5, "RPBE": -22.1, "spread": 1.4}, "400 °C": {"r²SCAN": -6.9, "PBEsol": -7.0, "RPBE": -6.2, "spread": 0.8}}, "in_r²SCAN": {"start's_distance_from_the_void_Å": 1.8, "at_the_start": {"neighbours": {"C": {"count": 3, "shortest_Å": 2.11, "mean_Å": 2.19}, "W": {"count": 12, "shortest_Å": 2.61, "mean_Å": 2.98}}, "charge_e": 1.64, "volume_Å³": 4.6, "moment_μB": 0.0}, "host_atoms_displaced_over_1_Å_at_the_start": {"C": 3, "W": 2}, "rise_in_the_cell's_pressure_on_insertion_GPa": 3.39, "estimated_change_at_a_relaxed_volume_eV": {"solution_energy": -0.16, "barrier": -0.04}, "at_the_top": {"neighbours": {"C": {"count": 1, "shortest_Å": 2.0, "mean_Å": 2.0}, "W": {"count": 8, "shortest_Å": 2.52, "mean_Å": 2.77}}, "charge_e": 1.58, "volume_Å³": 4.8, "moment_μB": 0.0, "atoms_near": "C -1.83 0.34 0.75; W 0.39 -2.47 -0.30; W 2.61 -0.20 0.01; W -1.33 2.26 0.26; C -1.00 0.18 -2.48; W 0.53 2.00 -1.73; C -0.13 1.92 1.99; W -1.83 -1.58 1.40; W 1.46 2.26 0.78; W 1.04 -0.57 -2.57; C -1.94 -2.36 -0.74; W 0.85 -1.73 2.66; C -0.94 -0.68 3.08; C 2.67 -0.56 2.10; W -1.94 1.17 2.75"}, "moving_most_across_the_top": "the guest", "at_the_end": {"neighbours": {"C": {"count": 3, "shortest_Å": 2.14, "mean_Å": 2.24}, "W": {"count": 11, "shortest_Å": 2.68, "mean_Å": 3.01}}, "charge_e": 1.63, "volume_Å³": 4.8, "moment_μB": 0.0}, "jump_Å": 2.69, "neighbours_left_behind": 9, "other_atoms_that_moved_over_1_Å": ["W 2.3", "C 1.3", "C 1.1"], "band": [[0.0, 0.0], [0.1, 0.77], [0.2, 0.97], [0.4, 2.31], [0.3, 2.19], [0.4, 1.95], [0.5, 2.26], [1.3, 2.67], [2.4, 2.24], [2.5, 2.48], [2.7, 2.42]], "band's_warnings": ["neb_end_point"], "other_bands'_tops_eV": ["5.35 (unfinished)", "5.89 (unfinished)", "7.03 (unfinished)"], "moved_with_spin": false, "rise_in_the_cell's_pressure_from_start_to_top_GPa": 0.45}}], "run_times": ["a search for paths on the learned potential PET-MAD-S 1.6 (109 atoms): 6,592 s on 16 vCPUs (AMD EPYC).", "r²SCAN relaxations and elastic bands in our DFT code, for a guest in a void, 14 runs (109 atoms): 32 to 122 s each on one H100.", "searches for saddles and their ends with a learned potential, and not DFT, 6 runs (109 atoms): 56 to 117 s each on one shared H100.", "searches for lower electronic states, and single points in r²SCAN, PBEsol and RPBE, in our DFT code, 6 runs (109 atoms): 75 to 106 s each on one H100.", "r²SCAN relaxation of an element's crystal in our DFT code (2 atoms): 7 s on 8 vCPUs (AMD EPYC).", "PBEsol relaxation of an element's crystal in our DFT code (2 atoms): 6 s on 8 vCPUs (AMD EPYC).", "RPBE relaxation of an element's crystal in our DFT code (2 atoms): 7 s on 8 vCPUs (AMD EPYC).", "searches for lower electronic states, and single points in r²SCAN, PBEsol and RPBE, in our DFT code, 3 runs (108 atoms): 27 to 38 s each on one H200."]}